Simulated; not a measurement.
{"formula": "Co3Ni3Pt", "space_group": "P6_3/m", "property": "orbital make-up of the electronic states", "method": {"name": "r²SCAN, with Löwdin's projections of the states", "program": "our DFT code", "known_error": "In our tests on 61 crystals, our DFT code and VASP agreed within 0.05 eV on a centre and 1 point on a share nine times in ten, but another choice of orbitals often changes a share by 10 to 60% of itself, and typically moves a centre by 0.1 eV, or by 0.3 for an early metal's d and 0.7 for a metal's p."}, "notes": ["Our DFT code projects the states on free atoms' orbitals, made orthogonal by Löwdin's method, and our own script averages over energy, so counts and shares are approximate.", "A shell's centre is the mean energy of the middle 80% of its filled states, over all its element's atoms, and its marks are the means around their 10% and 90% points. Its count includes its share of the bonds, so a formally empty shell has one too.", "Energies are from the Fermi level, and states are counted down to −12 eV. A shell may have gaps between its marks, so its centre is a mean and needn't be a level. Weight in a distant band can pull a mark far out, and the centre too.", "Densities of states are of both spins, and are converged to about 5%, except beside narrow peaks and in dips. Those at the Fermi level are averaged over about 0.1 eV, so beside a steep edge they take in its tail.", "The rest of the states lies in shells that aren't named, such as most elements' outer s, or in no orbital, as between the atoms. Most metals' empty p shells aren't projected on, so their neighbours' counts and shares take in part of that weight.", "These states are calculated without spin–orbit coupling, which would split Pt 5d.", "The remaining notes are on the crystal's structure and ground state.", "r²SCAN puts the magnetic metals Cr, Fe and Co too low in energy beside many of their compounds, so one that has been made can seem unstable, most of all where that element is among its competing phases.", "r²SCAN can give a metal moments that are too large, or that the real one lacks, and can choose the wrong order."], "values": {"filled_shells": {"Co 3d": {"electrons_per_atom": 7.7, "centre_eV": -2.92, "lower_mark_eV": -5.3, "upper_mark_eV": -0.9}, "Ni 3d": {"electrons_per_atom": 8.8, "centre_eV": -2.34, "lower_mark_eV": -4.3, "upper_mark_eV": -0.9}, "Pt 5d": {"electrons_per_atom": 9.0, "centre_eV": -4.44, "lower_mark_eV": -6.2, "upper_mark_eV": -1.4}}, "states_at_the_fermi_level_per_eV_per_atom": 0.89, "mean_states_per_eV_per_atom_in_ranges_from_the_fermi_level": {"−1.5 to 0 eV": 1.35, "−0.3 to 0 eV": 0.82, "0 to 0.3 eV": 0.96, "0 to 1.5 eV": 0.94}, "shares_at_the_fermi_level_percent": {"Ni 3d": 47, "Co 3d": 37, "Pt 5d": 4, "the rest": 11}, "states_at_the_fermi_level_per_eV_per_atom_of_its_element": {"Co 3d": 0.77, "Ni 3d": 0.98, "Pt 5d": 0.27}}, "structure": {"cell": {"a": 6.704, "c": 4.114}, "sites": [["Co", "6h", 0.4708, 0.0921, 0.25], ["Ni", "6h", 0.0397, 0.8113, 0.25], ["Pt", "2c", "1/3", "2/3", 0.25]], "relaxed_in": "r²SCAN", "starting_structure": "a calculated one from the Alexandria database"}, "ground_state": {"method": "r²SCAN", "program": "our DFT code", "energy_above_hull_meV_per_atom": 44, "magnetic_order": "ferromagnetic"}, "notes_on_the_results": {"notes": ["Within 1.5 eV of the Fermi level the density of states, per eV and atom and averaged over about 0.1 eV, is highest (2.94) at the lower end of that range. Within 1.5 eV of the Fermi level it is lowest (0.34) at the upper end of that range."]}, "run_times": {"this_property": ["Our DFT code, r²SCAN single point with density of states (14 atoms, 324 k-points, 2,304-point k-mesh for the density of states, spin-polarised): 62 s on 16 vCPUs (AMD EPYC)."]}}